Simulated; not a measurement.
{"formula": "Zr3Ni2PtZn3", "space_group": "P-62m", "property": "electric field gradients and quadrupole couplings", "method": {"name": "r²SCAN", "program": "our DFT code", "known_error": "These runs use's own PAW data, which differ from the ground state's."}, "notes": ["The gradients are for atoms at rest. Vzz is the tensor's principal value of largest size. A coupling is the size of eQVzz/h, for the isotope's tabulated quadrupole moment Q (Stone, IAEA, INDC(NDS)-0833, 2021).", "Spin–orbit coupling is left out, which can move the gradients at and beside Pt. In our tests it moved some heavy elements' by next to nothing, and Bi's in Bi₂Se₃ by over half.", "We haven't compared a gradient at Pt with measurement, so the known error doesn't cover it."], "caution": "Some of these results are doubtful; see the notes after them.", "structure": {"cell": {"a": 6.952, "c": 3.464}, "sites": [["Zr", "3f", 0.4052, 0, 0], ["Ni", "2d", "1/3", "2/3", 0.5], ["Pt", "1a", 0, 0, 0], ["Zn", "3g", 0.7265, 0, 0.5]], "relaxed_in": "r²SCAN", "starting_structure": "a calculated one from the Open Quantum Materials Database"}, "values": {"sites": {"Zr": {"Vzz_1e21_V_per_m2": -1.97, "asymmetry": 0.71, "isotope": "91Zr", "quadrupole_coupling_size_MHz": 8.4, "highest_NQR_line_MHz": 2.33}, "Ni": {"Vzz_1e21_V_per_m2": 6.65, "asymmetry": 0.0, "isotope": "61Ni", "quadrupole_coupling_size_MHz": 26.0, "highest_NQR_line_MHz": 13.0}, "Pt": {"Vzz_1e21_V_per_m2": 13.2, "asymmetry": 0.0, "Vzz_axis": "along c"}, "Zn": {"Vzz_1e21_V_per_m2": 1.43, "asymmetry": 0.23, "isotope": "67Zn", "quadrupole_coupling_size_MHz": 4.22, "highest_NQR_line_MHz": 1.25}}}, "ground_state": {"method": "r²SCAN", "program": "our DFT code", "energy_above_hull_meV_per_atom": 26, "magnetic_order": "none"}, "notes_on_the_results": {"notes": ["By Löwdin's projections in our DFT code, Pt's d orbitals hold 9.17 electrons, and dxy + dx²−y² − (dxz + dyz)/2 − dz² is −0.09, with z along the axis of Vzz. These counts move charge from anions to cations, so they compare only between sites with like neighbours, and to about 0.03 electron. A positive imbalance makes Vzz more positive, but uneven p orbitals, which aren't counted, often outweigh it.", "The gradient at Pt is what is left of large parts that cancel.", "The gradient at Ni is less sure than the known error says. In our repeats of gradients over 0.3 × 10²¹ V/m² that passed our other checks, our DFT code's and VASP's sizes differed by over a quarter at 17 of 48 sites of Ni, against 4% of the sites of most other elements.", "At Zr, Ni and Zn, a coarser mesh of k-points may change the gradient by up to a quarter, or by 0.04 × 10²¹ V/m² where it is small."]}, "run_times": {"this_property": ["Our DFT code, r²SCAN single point with electric field gradients (9 atoms, 3,456 k-points): 3.6 min on 4 vCPUs (Intel Xeon).", "Our DFT code, r²SCAN single point with electric field gradients on a coarser k-mesh as a check (9 atoms, 1,458 k-points): 57 s on 4 vCPUs (Intel Xeon).", "Our DFT code, r²SCAN single point (9 atoms, 686 k-points): 34 s on 4 vCPUs (AMD EPYC).", "Together these used 21 vCPU-minutes."]}}